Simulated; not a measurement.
{"material": "TaGe₂ on Cd₂SeTe(110)", "family": "semiconductors under one contact", "design": {"semiconductor": "Cd2SeTe", "face": "(110)", "contact": "TaGe2"}, "name": "TaGe₂ on Cd₂SeTe(110)", "semiconductor": "Cd2SeTe", "semiconductor_face": "(110)", "contact": "TaGe2", "contact_structure": "CrSi₂ type", "contact_space_group": "P6_222", "spin": "none, so any magnetic order is left out", "terminating_element": null, "segregated_element": null, "method": "Periodic cells of alternating semiconductor and contact, each with two interfaces and its own orientation of the contact, which takes the strain. The learned potential PET-MAD chose each cell's endings and arrangement. Our DFT code then relaxed all but the semiconductor's middle in r²SCAN (PAW, 480 eV). A barrier joins r²SCAN's Fermi level to the bulk's HSE06 band edges through the electrostatic potential in that middle, with spin–orbit coupling in the valence edge. It and the interface energy are means of the cell's two interfaces. The interface energy is against the bulk semiconductor and the strained contact, whose strain energy is the learned potential's, at the chemical potentials given, which are in the middle of any range that is left free, and against the pure element for any added atoms. That with no reservoir has each cell at the potentials that favour it least, of those that the two crystals allow with the difference between the two mixed elements held as given. A relaxation has settled once its forces are under 0.12 eV/Å and the next step promises under 0.03 eV, or once they are under 0.35 eV/Å and two steps have gained under 0.03 eV.", "check_against_measurements": {"summary": "The calculated electron barriers were compared with 84 published values, for cleanly laid metals and a few silicides on 16 semiconductors, and their difference between two semiconductors under one contact was 0.42 eV off (root mean square), or 0.38 eV without two partly finished cases. Diamond, SiC, GaN and ZnO were then set aside, as their barriers had been 0.6 to 1.2 eV off in separate checks of changing the contact, and on the other eleven it was 0.30 eV off, against 0.58 eV for predicting none, with barriers that were 0.16 eV too low on average, and nearly 0.4 eV on ZnS, ZnTe and CdTe. The difference between two contacts on one III–V crystal was worse than predicting none, and so was that between two nitrides or other such compounds on Si or Ge. On Ge, counting a later comparison, six of the seven contacts that were calculated under 0.35 eV measure 0.49 to 0.60. The ordered alloys, InAs, GaSb, AlSb, AlP, BP, BAs, BeTe, CdSe, the polar faces of CdS, compound contacts on any of these but Si and Ge, hole barriers, interface energies and the effect of changing the face are unchecked.", "properties": {"electron barrier": {"bar": "missed, with an error in a change of 0.42 eV, against a bar of 0.40 and 1.50 for predicting no change, once two partly finished cases are counted", "least_change_taken_as_resolved": "0.45 eV"}}, "failed": {"a barrier's change between two contacts on one III–V crystal": "an error in a change of 0.22 eV, against a bar of 0.40 and 0.17 for predicting no change", "a barrier's change between two nitrides or other such compounds on Si or Ge": "an error in a change of 0.36 eV, against a bar of 0.40 and 0.26 for predicting no change"}}, "notes": ["with one cell, the barrier is that of the arrangement found, and another search could give a different one", "every interface is clean and at 0 K; the search lets the outer 3 to 4 Å of each crystal mix, which for a reactive metal can take up most or all of the contact, as that may be only 11 Å thick", "the search is short and can miss the lowest arrangement, and the barriers have no image lowering or band bending", "the k-mesh is shifted to leave out the zone's centre, so states at a band's very edge aren't sampled; a negative barrier means that the Fermi level lies in the band, and its size is rough", "VASP supplied the band edges' small steps from the k-mesh to the true extrema, and the spin–orbit shift", "the two mixed elements' chemical potentials differ as the energies of formation of CdSe and CdTe do, or as nearly as the contact allows", "Cd₂SeTe is an ordered crystal, which stands for the alloy with equal parts", "a parent compound's calculated gap is 0.2 to 0.4 eV too narrow, so this crystal's is probably narrower than the real alloy's"], "caution": "Some of these results are doubtful; see the notes after them.", "electron_barrier_eV": 0.06, "hole_barrier_eV": 1.04, "hse06_band_gap_eV": 1.1, "interface_energy_J_per_m2": 1.4, "interface_energy_with_no_reservoir_J_per_m2": 1.45, "values_are": "means over the cells", "cells_without_a_result": 0, "barrier_standard_error_eV": 0.14, "barrier_standard_error_is": "from the 0.14 eV by which such a contact's cells usually scatter", "chemical_potentials_against_the_elements_eV": {"Cd": -0.55, "Se": -0.95, "Te": -0.55, "Ta": -0.3, "Ge": -0.15}, "cells": [{"contact_face": "(0001)", "contact_strains_percent": [4.6, 1.8], "area_angstrom2": 113.9, "formula": "Cd52Ge81Se24Ta40Te29", "electron_barrier_eV": 0.06, "hole_barrier_eV": 1.04, "interface_energy_J_per_m2": 1.4, "rough_electron_barriers_at_the_semiconductors_upper_and_lower_faces_from_the_field_in_its_middle_eV": [-0.05, 0.17], "k_mesh": [4, 2, 1], "largest_force_eV_per_angstrom": 0.109, "relaxation_settled": true, "thickest_mixed_layer_angstrom": 0.0, "contact_atoms": 121, "contact_atoms_over_3.6_angstrom_from_the_semiconductors": 93, "structure_from_the_learned_potential": {"lattice_angstrom": [[-9.002, 0.0, 0.0], [-4.501, -12.648, 0.0], [2.274, 3.672, 48.09]], "species": ["Ge", "Ge", "Ge", "Ge", "Ge", "Ge", "Ge", "Ge", "Ge", "Ta", "Ta", "Ta", "Ge", "Ta", "Ta", "Ta", "Ta", "Ta", "Ta", "Ta", "Ge", "Ge", "Ge", "Ge", "Ge", "Ge", "Ge", "Ge", "Ge", "Ge", "Ge", "Te", "Cd", "Te", "Te", "Te", "Te", "Cd", "Cd", "Cd", "Cd", "Se", "Cd", "Cd", "Cd", "Se", "Se", "Se", "Te", "Te", "Te", "Cd", "Te", "Cd", "Cd", "Cd", "Se", "Cd", "Se", "Cd", "Se", "Cd", "Se", "Cd", "Cd", "Te", "Cd", "Te", "Cd", "Te", "Cd", "Te", "Se", "Cd", "Se", "Cd", "Se", "Cd", "Se", "Cd", "Cd", "Te", "Cd", "Te", "Cd", "Te", "Cd", "Te", "Se", "Cd", "Se", "Cd", "Se", "Cd", "Se", "Cd", "Cd", "Te", "Cd", "Te", "Cd", "Te", "Cd", "Te", "Se", "Cd", "Se", "Cd", "Se", "Cd", "Se", "Cd", "Cd", "Cd", "Te", "Cd", "Cd", "Te", "Te", "Te", "Se", "Cd", "Se", "Cd", "Se", "Se", "Cd", "Cd", "Cd", "Te", "Te", "Te", "Cd", "Cd", "Cd", "Te", "Ge", "Ge", "Ge", "Ge", "Ge", "Ge", "Ge", "Ge", "Ge", "Ge", "Ta", "Ta", "Ta", "Ta", "Ta", "Ta", "Ta", "Ta", "Ta", "Ta", "Ge", "Ge", "Ge", "Ge", "Ge", "Ge", "Ge", "Ge", "Ge", "Ge", "Ta", "Ta", "Ta", "Ta", "Ta", "Ge", "Ge", "Ge", "Ge", "Ge", "Ge", "Ge", "Ge", "Ge", "Ge", "Ge", "Ge", "Ge", "Ge", "Ge", "Ta", "Ta", "Ta", "Ta", "Ta", "Ge", "Ge", "Ge", "Ge", "Ge", "Ge", "Ge", "Ge", "Ge", "Ge", "Ge", "Ge", "Ge", "Ge", "Ge", "Ta", "Ta", "Ta", "Ta", "Ta", "Ta", "Ta", "Ta", "Ta", "Ta", "Ge", "Ge", "Ge", "Ge", "Ge", "Ge", "Ge", "Ge", "Ge", "Ge"], "cartesian_positions_angstrom": [[-7.322, -11.985, -18.707], [-5.726, -4.475, -18.684], [-7.306, -6.948, -18.68], [-5.699, -9.577, -18.684], [-2.841, -4.387, -18.663], [-1.183, -1.96, -18.652], [-10.24, -7.033, -18.656], [-11.816, -9.462, -18.65], [-10.216, -12.109, -18.636], [-4.281, -12.05, -18.76], [-4.285, -1.91, -18.75], [-4.254, -7.009, -18.723], [-7.326, -1.904, -18.554], [-8.775, -4.451, -18.689], [-8.777, -9.482, -18.658], [-2.078, -0.624, -16.583], [-6.394, -8.215, -16.58], [-2.038, -5.705, -16.554], [-10.99, -10.745, -16.547], [-6.36, -3.246, -16.444], [-7.949, -5.747, -16.476], [-4.961, -5.735, -16.464], [-5.11, -10.771, -16.425], [-8.081, -10.856, -16.42], [-8.0, -0.345, -16.411], [-3.587, -3.087, -16.382], [-9.877, -3.288, -16.367], [-9.682, -8.191, -16.354], [-5.047, -0.718, -16.349], [-3.522, -8.266, -16.321], [-8.284, -2.208, -14.822], [-7.478, -8.838, -14.087], [-4.806, -6.963, -13.874], [-2.239, -0.523, -13.815], [-2.16, -5.404, -13.698], [-11.221, -10.875, -13.67], [-6.404, -4.418, -13.647], [-8.565, -6.298, -13.16], [-8.531, -0.245, -12.92], [-9.255, -12.586, -12.822], [-2.206, -2.954, -12.06], [-4.497, -7.848, -11.337], [-11.181, -9.149, -11.316], [-6.735, -9.25, -11.185], [-6.711, -3.155, -11.109], [-4.489, -1.738, -10.947], [-8.96, -7.784, -10.905], [-8.961, -1.799, -10.865], [-2.267, -4.58, -9.295], [-11.242, -11.038, -9.139], [-6.727, -11.096, -9.084], [-4.368, -6.39, -8.984], [-6.735, -4.87, -8.919], [-4.508, -0.089, -8.836], [-8.957, -0.104, -8.808], [-9.157, -6.294, -8.7], [-9.018, -7.973, -6.671], [-11.272, -9.442, -6.789], [-4.478, -7.917, -6.778], [-6.727, -9.404, -6.791], [-4.491, -1.621, -6.689], [-6.74, -3.072, -6.759], [-9.017, -1.649, -6.671], [-2.27, -3.173, -6.858], [-9.002, -6.435, -4.5], [-11.252, -11.068, -4.5], [-4.501, -6.435, -4.5], [-6.751, -11.068, -4.5], [-4.501, -0.111, -4.5], [-6.751, -4.744, -4.5], [-9.002, -0.111, -4.5], [-2.25, -4.744, -4.5], [-9.002, -7.905, -2.25], [-11.252, -9.375, -2.25], [-4.501, -7.905, -2.25], [-6.751, -9.375, -2.25], [-4.501, -1.581, -2.25], [-6.751, -3.051, -2.25], [-9.002, -1.581, -2.25], [-2.25, -3.051, -2.25], [-9.002, -6.435, 0.0], [-11.252, -11.068, 0.0], [-4.501, -6.435, 0.0], [-6.751, -11.068, 0.0], [-4.501, -0.111, 0.0], [-6.751, -4.744, 0.0], [-9.002, -0.111, 0.0], [-2.25, -4.744, 0.0], [-9.002, -7.905, 2.25], [-11.252, -9.375, 2.25], [-4.501, -7.905, 2.25], [-6.751, -9.375, 2.25], [-4.501, -1.581, 2.25], [-6.751, -3.051, 2.25], [-9.002, -1.581, 2.25], [-2.25, -3.051, 2.25], [-9.002, -6.435, 4.5], [-11.252, -11.068, 4.5], [-4.501, -6.435, 4.5], [-6.751, -11.068, 4.5], [-4.501, -0.111, 4.5], [-6.751, -4.744, 4.5], [-9.002, -0.111, 4.5], [-2.25, -4.744, 4.5], [-8.996, -7.912, 6.768], [-11.228, -9.402, 6.758], [-4.508, -7.979, 6.653], [-6.774, -9.463, 6.814], [-4.496, -1.606, 6.737], [-6.779, -3.023, 6.726], [-9.017, -1.554, 6.772], [-2.232, -3.07, 6.752], [-4.524, -6.293, 8.676], [-9.043, -6.373, 8.96], [-11.198, -11.14, 8.998], [-8.976, -0.107, 9.04], [-4.463, -0.204, 9.006], [-6.79, -4.702, 8.991], [-6.756, -11.111, 9.117], [-2.267, -4.642, 9.089], [-4.573, -7.93, 10.758], [-11.282, -9.297, 11.045], [-9.044, -7.898, 11.19], [-2.206, -2.764, 11.265], [-4.593, -1.58, 11.312], [-8.795, -1.594, 11.332], [-6.772, -9.351, 11.396], [-6.66, -3.306, 11.432], [-4.129, -6.398, 12.916], [-6.71, -5.455, 13.42], [-6.958, -11.234, 13.503], [-2.171, -4.368, 13.541], [-9.401, -6.825, 13.594], [-4.947, -0.142, 13.625], [-7.836, -0.911, 13.706], [-12.03, -8.983, 13.86], [-8.019, -8.354, 16.038], [-3.452, -0.876, 16.043], [-12.554, -10.974, 16.044], [-8.052, -3.24, 16.042], [-5.212, -8.325, 16.049], [-0.583, -0.844, 16.048], [-5.017, -3.291, 16.067], [-9.529, -10.851, 16.105], [-3.464, -5.924, 16.174], [-9.422, -5.826, 16.178], [-6.448, -0.73, 16.202], [-6.502, -10.894, 16.228], [-6.458, -5.776, 16.236], [-1.983, -3.359, 16.234], [-10.826, -8.306, 16.272], [-4.261, -9.64, 18.334], [-8.714, -12.17, 18.345], [-4.248, -4.574, 18.385], [-8.764, -2.038, 18.412], [-8.732, -7.116, 18.434], [-5.694, -2.074, 18.306], [-11.803, -12.135, 18.315], [-5.711, -12.212, 18.329], [-7.285, -9.574, 18.33], [-7.288, -4.488, 18.33], [-2.777, -2.013, 18.339], [-5.716, -7.126, 18.355], [-10.202, -9.686, 18.373], [-2.792, -7.106, 18.375], [-10.219, -4.592, 18.38], [-8.739, -4.57, 20.569], [-4.25, -2.04, 20.558], [-13.243, -12.165, 20.555], [-8.735, -9.634, 20.572], [-4.248, -7.104, 20.575], [-2.752, -4.566, 20.569], [-7.222, -2.033, 20.551], [-7.235, -12.151, 20.551], [-11.764, -9.64, 20.547], [-7.217, -7.089, 20.575], [-1.258, -2.057, 20.571], [-10.242, -12.171, 20.524], [-5.75, -9.649, 20.537], [-10.248, -7.12, 20.576], [-5.758, -4.573, 20.554], [-5.014, -3.306, 22.768], [-0.51, -0.781, 22.771], [-9.526, -10.908, 22.758], [-5.02, -8.382, 22.767], [-9.509, -5.837, 22.776], [-1.997, -3.309, 22.787], [-6.487, -0.774, 22.775], [-6.494, -10.899, 22.783], [-10.998, -8.379, 22.777], [-6.487, -5.835, 22.79], [-7.96, -3.299, 22.775], [-3.464, -0.772, 22.771], [-12.453, -10.908, 22.777], [-7.961, -8.369, 22.78], [-3.471, -5.838, 22.786], [-10.233, -4.569, 24.987], [-5.746, -2.047, 24.994], [-5.731, -12.161, 24.987], [-10.226, -9.64, 24.986], [-5.753, -7.113, 24.994], [-2.745, -2.04, 24.994], [-11.728, -12.167, 25.006], [-7.258, -9.632, 25.004], [-2.738, -7.115, 24.991], [-7.241, -4.565, 24.995], [-4.26, -4.57, 24.99], [-8.738, -2.04, 24.994], [-8.761, -12.164, 24.986], [-4.252, -9.636, 24.979], [-8.742, -7.105, 24.987], [-8.746, -4.574, 27.179], [-4.244, -2.047, 27.18], [-13.245, -12.166, 27.183], [-8.765, -9.646, 27.212], [-4.245, -7.103, 27.166], [-2.764, -4.579, 27.186], [-7.255, -2.047, 27.22], [-7.279, -12.171, 27.188], [-11.754, -9.659, 27.172], [-7.269, -7.102, 27.229], [-1.212, -2.039, 27.205], [-10.212, -12.144, 27.233], [-5.702, -9.636, 27.19], [-10.202, -7.086, 27.196], [-5.733, -4.587, 27.209]]}, "structure_relaxed_in_r2scan": {"lattice_angstrom": [[-9.002, 0.0, 0.0], [-4.501, -12.648, 0.0], [2.246, 3.638, 48.089]], "species": ["Ge", "Ge", "Ge", "Ge", "Ge", "Ge", "Ge", "Ge", "Ge", "Ta", "Ta", "Ta", "Ge", "Ta", "Ta", "Ta", "Ta", "Ta", "Ta", "Ta", "Ge", "Ge", "Ge", "Ge", "Ge", "Ge", "Ge", "Ge", "Ge", "Ge", "Ge", "Te", "Cd", "Te", "Te", "Te", "Te", "Cd", "Cd", "Cd", "Cd", "Se", "Cd", "Cd", "Cd", "Se", "Se", "Se", "Te", "Te", "Te", "Cd", "Te", "Cd", "Cd", "Cd", "Se", "Cd", "Se", "Cd", "Se", "Cd", "Se", "Cd", "Cd", "Te", "Cd", "Te", "Cd", "Te", "Cd", "Te", "Se", "Cd", "Se", "Cd", "Se", "Cd", "Se", "Cd", "Cd", "Te", "Cd", "Te", "Cd", "Te", "Cd", "Te", "Se", "Cd", "Se", "Cd", "Se", "Cd", "Se", "Cd", "Cd", "Te", "Cd", "Te", "Cd", "Te", "Cd", "Te", "Se", "Cd", "Se", "Cd", "Se", "Cd", "Se", "Cd", "Cd", "Cd", "Te", "Cd", "Cd", "Te", "Te", "Te", "Se", "Cd", "Se", "Cd", "Se", "Se", "Cd", "Cd", "Cd", "Te", "Te", "Te", "Cd", "Cd", "Cd", "Te", "Ge", "Ge", "Ge", "Ge", "Ge", "Ge", "Ge", "Ge", "Ge", "Ge", "Ta", "Ta", "Ta", "Ta", "Ta", "Ta", "Ta", "Ta", "Ta", "Ta", "Ge", "Ge", "Ge", "Ge", "Ge", "Ge", "Ge", "Ge", "Ge", "Ge", "Ta", "Ta", "Ta", "Ta", "Ta", "Ge", "Ge", "Ge", "Ge", "Ge", "Ge", "Ge", "Ge", "Ge", "Ge", "Ge", "Ge", "Ge", "Ge", "Ge", "Ta", "Ta", "Ta", "Ta", "Ta", "Ge", "Ge", "Ge", "Ge", "Ge", "Ge", "Ge", "Ge", "Ge", "Ge", "Ge", "Ge", "Ge", "Ge", "Ge", "Ta", "Ta", "Ta", "Ta", "Ta", "Ta", "Ta", "Ta", "Ta", "Ta", "Ge", "Ge", "Ge", "Ge", "Ge", "Ge", "Ge", "Ge", "Ge", "Ge"], "cartesian_positions_angstrom": [[-7.29, -12.008, -18.708], [-5.652, -4.426, -18.668], [-7.29, -6.952, -18.653], [-5.675, -9.539, -18.638], [-2.814, -4.344, -18.592], [-1.134, -1.893, -18.615], [-10.165, -7.006, -18.632], [-11.795, -9.436, -18.668], [-10.159, -12.048, -18.641], [-4.298, -12.009, -18.764], [-4.277, -1.868, -18.747], [-4.243, -6.991, -18.697], [-7.315, -1.896, -18.515], [-8.783, -4.445, -18.628], [-8.8, -9.484, -18.648], [-1.943, -0.484, -16.536], [-6.191, -8.03, -16.525], [-1.937, -5.672, -16.534], [-11.009, -10.728, -16.575], [-6.235, -3.212, -16.405], [-7.809, -5.716, -16.461], [-4.875, -5.636, -16.444], [-5.021, -10.658, -16.367], [-8.114, -10.923, -16.399], [-8.117, -0.157, -16.344], [-3.614, -2.684, -16.223], [-10.01, -3.21, -16.249], [-9.891, -8.201, -16.24], [-5.219, -0.613, -16.266], [-3.509, -8.237, -16.279], [-8.234, -2.159, -14.895], [-7.502, -8.972, -14.243], [-4.718, -6.983, -13.897], [-2.217, -0.271, -13.723], [-2.165, -5.312, -13.673], [-11.266, -10.871, -13.621], [-6.441, -4.488, -13.644], [-8.588, -6.366, -13.194], [-8.461, -0.358, -12.887], [-9.389, -12.772, -12.984], [-2.226, -2.811, -12.113], [-4.506, -7.877, -11.326], [-11.205, -9.21, -11.269], [-6.744, -9.264, -11.252], [-6.774, -3.253, -11.105], [-4.561, -1.795, -11.0], [-8.969, -7.831, -10.951], [-8.991, -1.852, -10.811], [-2.282, -4.626, -9.282], [-11.258, -11.065, -9.09], [-6.758, -11.103, -9.116], [-4.376, -6.434, -8.98], [-6.744, -4.917, -8.88], [-4.522, -0.139, -8.901], [-8.997, -0.112, -8.801], [-9.167, -6.336, -8.734], [-9.019, -7.981, -6.664], [-11.272, -9.425, -6.783], [-4.492, -7.938, -6.754], [-6.74, -9.414, -6.815], [-4.484, -1.616, -6.698], [-6.738, -3.056, -6.771], [-9.027, -1.658, -6.657], [-2.276, -3.182, -6.878], [-9.002, -6.435, -4.5], [-11.252, -11.068, -4.5], [-4.501, -6.435, -4.5], [-6.751, -11.068, -4.5], [-4.501, -0.111, -4.5], [-6.751, -4.744, -4.5], [-9.002, -0.111, -4.5], [-2.25, -4.744, -4.5], [-9.002, -7.905, -2.25], [-11.252, -9.375, -2.25], [-4.501, -7.905, -2.25], [-6.751, -9.375, -2.25], [-4.501, -1.581, -2.25], [-6.751, -3.051, -2.25], [-9.002, -1.581, -2.25], [-2.25, -3.051, -2.25], [-9.002, -6.435, 0.0], [-11.252, -11.068, 0.0], [-4.501, -6.435, 0.0], [-6.751, -11.068, 0.0], [-4.501, -0.111, 0.0], [-6.751, -4.744, 0.0], [-9.002, -0.111, 0.0], [-2.25, -4.744, 0.0], [-9.002, -7.905, 2.25], [-11.252, -9.375, 2.25], [-4.501, -7.905, 2.25], [-6.751, -9.375, 2.25], [-4.501, -1.581, 2.25], [-6.751, -3.051, 2.25], [-9.002, -1.581, 2.25], [-2.25, -3.051, 2.25], [-9.002, -6.435, 4.5], [-11.252, -11.068, 4.5], [-4.501, -6.435, 4.5], [-6.751, -11.068, 4.5], [-4.501, -0.111, 4.5], [-6.751, -4.744, 4.5], [-9.002, -0.111, 4.5], [-2.25, -4.744, 4.5], [-9.01, -7.91, 6.752], [-11.249, -9.386, 6.764], [-4.509, -7.937, 6.711], [-6.77, -9.417, 6.797], [-4.518, -1.576, 6.745], [-6.784, -3.011, 6.731], [-9.032, -1.56, 6.759], [-2.266, -3.06, 6.76], [-4.531, -6.352, 8.843], [-9.085, -6.394, 8.963], [-11.265, -11.056, 9.055], [-9.005, -0.094, 9.004], [-4.5, -0.105, 8.98], [-6.813, -4.739, 8.958], [-6.761, -11.057, 9.096], [-2.292, -4.647, 9.082], [-4.691, -7.791, 11.086], [-11.428, -9.179, 11.108], [-9.105, -7.92, 11.173], [-2.24, -2.746, 11.248], [-4.603, -1.526, 11.248], [-8.842, -1.55, 11.278], [-6.862, -9.394, 11.452], [-6.692, -3.178, 11.265], [-4.364, -6.319, 13.336], [-7.002, -5.139, 13.502], [-6.852, -11.369, 13.448], [-2.232, -4.397, 13.495], [-9.431, -6.917, 13.621], [-4.906, -0.119, 13.59], [-7.826, -0.756, 13.621], [-11.978, -9.245, 14.033], [-8.002, -8.392, 15.969], [-3.592, -0.971, 16.034], [-12.677, -11.188, 15.979], [-8.311, -2.713, 15.726], [-5.408, -8.452, 15.811], [-0.906, -0.749, 15.879], [-4.893, -3.34, 15.995], [-9.413, -10.86, 16.054], [-3.39, -5.94, 16.139], [-9.514, -5.773, 16.155], [-6.371, -0.719, 16.145], [-6.492, -10.911, 16.249], [-6.217, -5.898, 16.078], [-1.953, -3.396, 16.175], [-10.629, -8.24, 16.191], [-4.27, -9.73, 18.326], [-8.686, -12.186, 18.338], [-4.174, -4.609, 18.364], [-8.752, -2.089, 18.381], [-8.736, -7.161, 18.378], [-5.728, -2.164, 18.251], [-11.69, -12.149, 18.281], [-5.713, -12.264, 18.326], [-7.227, -9.582, 18.319], [-7.231, -4.533, 18.12], [-2.722, -2.04, 18.314], [-5.703, -7.192, 18.301], [-10.215, -9.738, 18.299], [-2.741, -7.16, 18.315], [-10.207, -4.58, 18.36], [-8.689, -4.585, 20.52], [-4.223, -2.057, 20.536], [-13.2, -12.18, 20.528], [-8.743, -9.632, 20.554], [-4.217, -7.123, 20.535], [-2.71, -4.609, 20.55], [-7.19, -2.086, 20.507], [-7.202, -12.187, 20.54], [-11.725, -9.667, 20.514], [-7.189, -7.13, 20.526], [-1.245, -2.044, 20.54], [-10.231, -12.182, 20.512], [-5.746, -9.642, 20.522], [-10.236, -7.109, 20.538], [-5.791, -4.583, 20.469], [-5.014, -3.34, 22.738], [-0.503, -0.803, 22.756], [-9.53, -10.927, 22.752], [-5.008, -8.391, 22.75], [-9.509, -5.843, 22.748], [-1.978, -3.32, 22.76], [-6.477, -0.802, 22.756], [-6.462, -10.913, 22.765], [-10.97, -8.386, 22.758], [-6.452, -5.854, 22.756], [-7.923, -3.313, 22.75], [-3.432, -0.792, 22.76], [-12.42, -10.918, 22.76], [-7.924, -8.372, 22.752], [-3.437, -5.856, 22.766], [-10.238, -4.6, 24.986], [-5.733, -2.079, 24.986], [-5.727, -12.2, 24.987], [-10.23, -9.673, 24.993], [-5.739, -7.144, 24.981], [-2.689, -2.031, 24.993], [-11.686, -12.169, 25.001], [-7.211, -9.628, 24.983], [-2.69, -7.099, 24.981], [-7.192, -4.563, 24.969], [-4.224, -4.583, 24.988], [-8.702, -2.045, 25.0], [-8.734, -12.17, 25.002], [-4.221, -9.654, 24.98], [-8.711, -7.106, 24.986], [-8.699, -4.601, 27.159], [-4.203, -2.079, 27.18], [-13.21, -12.187, 27.189], [-8.698, -9.689, 27.201], [-4.216, -7.112, 27.166], [-2.735, -4.614, 27.199], [-7.214, -2.078, 27.235], [-7.231, -12.216, 27.199], [-11.72, -9.704, 27.182], [-7.218, -7.141, 27.22], [-1.201, -2.033, 27.236], [-10.211, -12.15, 27.273], [-5.715, -9.634, 27.184], [-10.204, -7.086, 27.194], [-5.734, -4.58, 27.216]]}}], "notes_on_the_results": {"notes": ["at electron barriers under 0.14 eV the Fermi level is inside r²SCAN's own conduction band, whose electrons may hold the barrier up"]}, "run_times": ["structure search with the learned potential PET-MAD (226 atoms): 758 s on 16 vCPUs (Intel Xeon).", "r²SCAN relaxation in our DFT code (226 atoms): 910 s on 60 vCPUs (Intel Xeon).", "r²SCAN single point in our DFT code (226 atoms): 1,448 s on 60 vCPUs (Intel Xeon)."]}